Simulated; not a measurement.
{"formula": "Mg2Ti3O8", "space_group": "P6_3mc", "property": "point defect", "of": {"defect": "Ti on Mg's site", "site": ["Mg", "2b", "1/3", "2/3", 0.3931]}, "method": {"name": "r²SCAN supercell at one k-point, searched from several starting structures in PBEsol, relaxed in VASP, given its energies by single points in our DFT code, corrected for its size, and set against HSE06's band edges", "program": "VASP 6.6.1 for the supercells' structures, with our DFT code for their energies, our DFT code for the band edges and the permittivity, and pydefect 0.10.1 for the correction", "known_error": "This sort of defect wasn't checked systematically, but donors' levels deeper than 0.1 eV were 0.4 eV from measured ones on average, and anion vacancies' 0.6 eV; formation energies were 0.5 eV off for Schottky and Frenkel pairs, nearly all in halides, and a like calculation of neutral oxygen vacancies was 0.8 eV off. All those tests but the oxygen vacancies' had VASP's energies for the supercells, and not our DFT code's. The cells weren't relaxed again in our DFT code, which would usually change the energies only slightly."}, "notes": ["Charges from +2 to 0 were calculated, in a supercell of 78 atoms whose images lie 10.2 Å apart. There, at one mean-value k-point, away from Γ, VASP relaxed eleven defect structures with PBEsol, and then, with r²SCAN, the best at each charge that the defect held. A relaxation stops, often at its first step in the second functional, once it is predicted to gain under 4 meV more in the first or 8 meV in the second, and that gain is counted. One that runs out of steps may have up to 50 meV left. The size correction (after Kumagai and Oba) uses a static permittivity of 8 to 83 by axis. Of two sites it is on the one that is lowest at a charge of +2, by 0.51 eV in PBEsol. Its other charges were started only there, and on another site its levels may differ.", "Where Ti has a partly filled d or f shell, its levels are less sure, since r²SCAN misplaces such a shell.", "Each charge's spin was chosen at a k-point that splits degenerate levels, and in PBEsol unless another came close there, so a higher one may be the true one. Only the nearest neighbours are listed, so longer bonds may be left out. In such a compound of Ti, HSE06's gap may be too wide as well as too narrow, and the levels' depths err with it. The edges' error also passes into the formation energies of charged states, and of those with a shallow or localised carrier.", "The remaining notes are on the crystal's structure and ground state.", "In a wide-gap oxide of Ti, V, Nb, Ta, Mo or W, the gap in r²SCAN is typically 0 to 15% below the measured edge of absorption, by our tests."], "caution": "Some of these results are doubtful; see the notes after them.", "values": {"host_band_gap_eV": 4.39, "stable_charges": [2, 1, 0], "further_charges_may_be_stable": true, "transition_levels": [{"charges": "+2/+1", "above_valence_band_eV": null, "below_conduction_band_eV": null}, {"charges": "+1/0", "above_valence_band_eV": null, "below_conduction_band_eV": null}], "formation_energy_with_fermi_level_at_valence_band_top_eV": {"+2": -8.33, "+1": null, "0": null}, "formation_energy_with_fermi_level_in_mid_gap_eV": -3.94, "growth_for_these_energies": {"favours_the_defect": "most", "chemical_potentials_from_elements_at_0_K_eV": {"Ti": -2.31, "Mg": -2.37}, "in_equilibrium_with": ["the phases into which the crystal would decompose, in its place", "solid MgTi₂O₅ from the Materials Project", "solid Mg₁₁Ti₂₅O₆₀ from the Materials Project"]}, "opposite_growth": {"chemical_potentials_from_elements_at_0_K_eV": {"Ti": -7.79, "Mg": -5.11}, "in_equilibrium_with": ["the phases into which the crystal would decompose, in its place", "O₂ gas at 1000 K and 1 bar", "solid MgTi₂O₅ from the Materials Project", "solid MgTiO₃ from the Materials Project"], "adds_to_formation_energy_eV": 2.75}, "unpaired_electrons": {"+2": 0, "+1": 1}}, "structure": {"cell": {"a": 5.915, "c": 9.341}, "sites": [["Mg", "2b", "1/3", "2/3", 0], ["Mg", "2b", "1/3", "2/3", 0.3931], ["Ti", "6c", 0.1628, 0.8372, 0.6726], ["O", "2a", 0, 0, 0.0649], ["O", "2b", "1/3", "2/3", 0.7856], ["O", "6c", 0.1634, 0.8366, 0.2713], ["O", "6c", 0.4811, 0.5189, 0.5503]], "relaxed_in": "r²SCAN", "starting_structure": "a calculated one from the Materials Project"}, "ground_state": {"method": "r²SCAN", "program": "our DFT code", "energy_above_hull_meV_per_atom": 48, "magnetic_order": "none"}, "notes_on_the_results": {"notes": ["Aligned by the mean electrostatic potential, HSE06's valence-band top lies 0.69 eV below r²SCAN's, and its conduction-band bottom 0.55 eV above r²SCAN's, whose gap is 3.15 eV with the supercell's settings. Unless it is said below, a deep level stays put while those edges move, so its depth changes by that edge's shift.", "The formation energies and levels are from single points in our DFT code with r²SCAN, at the same k-point, on the structures that VASP relaxed: the perfect cell's and the defect's at charges of +2 and +1, and also as the trapped electron distorts it. The elements' energies are our DFT code's too, as the chemical potentials are. The structures, the spins, the orbitals that decide which states count, the band masses and the relaxation that follows a capture are VASP's. So are r²SCAN's own gap and band edges above, and the energy by which the perfect crystal traps a carrier, which therefore compares only roughly with the energies here.", "It isn't known whether the defect can turn negative.", "At a charge of +2, it has 6 O at 1.93 to 2.04 Å, where Mg had 6 O at 2.08 to 2.11 Å. At a charge of +1 the defect has the localised electron. 44% of its orbital is on one Ti, with 25% in all on two more Ti nearby. The first Ti's 6 bonds to O, of 1.92 to 2.03 Å, lengthen by between 0.00 and 0.06 Å.", "These energies put the crystal 48 meV per atom above its competing phases of other formulas, so it is taken as level with them, which narrows the chemical potentials' range or fixes them.", "The following capture's numbers are only for information, and aren't settled, since the energy of one of its two charges isn't. At a charge of +1 the defect can capture a hole from the valence-band top, which frees 3.85 eV. The atoms then move, by 1.0 amu^½ Å in mass-weighted distance, and give 0.76 eV to phonons, so the emission peaks at 3.09 eV. Of that relaxation, 0.45 eV is the correction for the cell's size, mostly for the ions' polarisation beyond it. The motion and its forces are only those within the cell. By the forces that set off that motion, the phonons' mean energy is 75 meV, and so the Huang–Rhys factor is 10. That makes the band 0.56 eV wide at half its height in the cold, and 0.59 eV at 300 K. The two states' parabolas cross 3.2 eV up, which is the classical barrier to capture without light. Any error in HSE06's gap passes into these energies.", "An electron traps itself beside it by 0.56 eV, and in the perfect crystal by 0.52 eV, both by VASP, so the defect hardly binds it, and the energy and levels at a charge of +1 aren't counted.", "These numbers aren't settled, and are only for information. With the Fermi level at the valence-band top, the formation energy came out at −4.48 eV at a charge of +1 and −0.12 eV or less at 0. A bound isn't a run's energy, but that of the next charge with a weakly bound carrier added. A localised carrier's energy is from an orbital of the distorted cell without it, and moves with its band edge from r²SCAN to HSE06. Counted from the valence-band top, the runs put the level (+2/+1) at 3.85 eV.", "O₂ is taken as no richer than at 1000 K and 1 bar, and all else is at 0 K. With the Fermi level less than 4.17 eV above the valence-band top its energy is below zero, so it would form until it had pushed the Fermi level back.", "The remaining notes are on the crystal's structure and ground state.", "Learned potentials relaxed some other structures of this formula and put them higher, and DFT didn't calculate them, so one may still be lower."]}, "run_times": {"this_property": ["Our DFT code, r²SCAN single point (26 atoms, 48 k-points): 7 s on 4 vCPUs (Intel Xeon 6975P-C).", "Our DFT code, HSE06 single point with band energies (26 atoms, 32 k-points, bands at 1 k-point): 62 s on 16 vCPUs (AMD EPYC).", "Our DFT code, r²SCAN single point with band energies (26 atoms, 75 k-points, bands at 4 k-points): 15 s on 4 vCPUs (Intel Xeon 6975P-C).", "Our DFT code, r²SCAN DFPT Γ-point phonons, permittivity and Born charges with their ground state (26 atoms, 48 k-points, further k-points of its own for the field's response): 72 s on 16 vCPUs (AMD EPYC).", "pydefect, finite-size charge corrections, 16 runs: 2 to 6 s each on 4 vCPUs, summing to 46 s.", "Our DFT code, r²SCAN single point, 4 runs (78 atoms, 1 k-point): from 30 s (charged cell) to 71 s (spin-polarised, charged cell) on 4 vCPUs (Intel Xeon), summing to 2.8 min.", "Our DFT code, r²SCAN single point with band energies (26 atoms, 75 k-points, bands at 13 k-points): 15 s on 4 vCPUs (Intel Xeon).", "Its runs, timed or not, include those on the perfect crystal, and any on an element, but not those behind its hull of competing phases."]}}